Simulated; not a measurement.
{"formula": "Sr3Cu4Ag2", "space_group": "C2/m", "property": "electric field gradients and quadrupole couplings", "method": {"name": "r²SCAN", "program": "dft", "known_error": "In our tests on 74 crystals, 83 quadrupole couplings of various elements lay typically 10% from the measured ones, and within 25% four times in five, though small ones can be far off."}, "notes": ["The gradients are for atoms at rest. Vzz is the tensor's principal value of largest size. A coupling is the size of eQVzz/h, for the isotope's tabulated quadrupole moment Q (Stone, IAEA, INDC(NDS)-0833, 2021). A site's number counts its element's sites in the structure's order."], "caution": "Some of these results are doubtful; see the notes after them.", "values": {"sites": {"Sr1": {"Vzz_1e21_V_per_m2": -2.56, "asymmetry": 0.03, "isotope": "87Sr", "quadrupole_coupling_size_MHz": 18.9, "highest_NQR_line_MHz": 3.15}, "Sr2": {"Vzz_1e21_V_per_m2": -2.38, "asymmetry": 0.08, "isotope": "87Sr", "quadrupole_coupling_size_MHz": 17.6, "highest_NQR_line_MHz": 2.93}, "Cu1": {"Vzz_1e21_V_per_m2": 4.2, "asymmetry": 0.21, "Vzz_axis": "at 90° to its shortest bond (to Cu)", "isotope": "63Cu", "quadrupole_coupling_size_MHz": 22.4, "highest_NQR_line_MHz": 11.3}, "Cu2": {"Vzz_1e21_V_per_m2": 4.08, "asymmetry": 0.27, "Vzz_axis": "at 90° to its shortest bond (to Cu)", "isotope": "63Cu", "quadrupole_coupling_size_MHz": 21.7, "highest_NQR_line_MHz": 11.0}, "Ag": {"Vzz_1e21_V_per_m2": 8.7, "asymmetry": 0.17}}}, "structure": {"cell": {"a": 11.398, "b": 4.39, "c": 8.739, "beta": 103.47}, "sites": [["Sr", "2a", 0, 0, 0], ["Sr", "4i", 0.3365, 0, 0.3305], ["Cu", "4i", 0.0542, 0, 0.3975], ["Cu", "4i", 0.2729, 0, 0.9536], ["Ag", "4i", 0.3846, 0, 0.7233]], "relaxed_in": "r²SCAN", "starting_structure": "a calculated one from the Alexandria database"}, "ground_state": {"method": "r²SCAN", "program": "dft", "energy_above_hull_meV_per_atom": 58, "magnetic_order": "none"}, "notes_on_the_results": {"notes": ["By Löwdin's projections, Cu1's d orbitals hold 9.81 electrons, and dxy + dx²−y² − (dxz + dyz)/2 − dz² is −0.01, with z along the axis of Vzz; Cu2's d orbitals hold 9.81 electrons, and dxy + dx²−y² − (dxz + dyz)/2 − dz² is −0.01, with z along the axis of Vzz. These counts move charge from anions to cations, so they compare only between sites with like neighbours, and to about 0.03 electron. A positive imbalance makes Vzz more positive, but uneven p orbitals, which aren't counted, often outweigh it.", "At Sr1, Sr2 and Ag, a coarser mesh of k-points may change the gradient by up to a quarter, or by 0.04 × 10²¹ V/m² where it is small."]}, "run_times": {"this_property": ["r²SCAN single point with electric field gradients, 2 runs (9 atoms): 14 s (960 k-points) and 40 s (1,920 k-points) on 16 vCPUs (AMD EPYC).", "r²SCAN single point (9 atoms, 480 k-points): 19 s on 16 vCPUs (AMD EPYC).", "Together these used 19 vCPU-minutes."]}}